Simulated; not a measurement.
{"formula": "Al4CO4", "space_group": "Cmc2_1", "property": "point defect", "of": {"defect": "C on O's site", "site": ["O", "4a", 0, 0.1952, 0.8448]}, "method": {"name": "HSE06 supercell at one k-point, with the atoms held where r²SCAN left them after a search in PBEsol, and corrected for its size", "program": "VASP 6.6.1, with our DFT code for the band gap and the permittivities, and pydefect 0.10.1 for the correction", "known_error": "This sort of defect wasn't checked systematically, but donors' levels deeper than 0.1 eV were 0.3 eV from measured ones on average, and anion vacancies' 0.5 eV."}, "notes": ["The remaining notes are on the crystal's structure and ground state.", "The gap in r²SCAN is typically 20 to 30% too narrow, by our tests."], "caution": "Some of these results are doubtful; see the notes after them.", "values": {"host_band_gap_eV": 5.18, "stable_charges": null, "transition_levels": [{"charges": "+4/+3", "above_valence_band_eV": 0.48, "below_conduction_band_eV": 4.7}, {"charges": "+3/+1", "above_valence_band_eV": null, "below_conduction_band_eV": null}, {"charges": "+1/0", "above_valence_band_eV": 1.84, "below_conduction_band_eV": 3.35}, {"charges": "0/-1", "above_valence_band_eV": 2.41, "below_conduction_band_eV": 2.78}, {"charges": "-1/-2", "above_valence_band_eV": 4.47, "below_conduction_band_eV": 0.71}]}, "structure": {"cell": {"a": 5.738, "b": 8.539, "c": 9.095}, "sites": [["Al", "4a", 0, 0.0619, 0], ["Al", "4a", 0, 0.3986, 0.0804], ["Al", "8b", 0.2288, 0.3359, 0.7904], ["C", "4a", 0, 0.1952, 0.1747], ["O", "4a", 0, 0.1952, 0.8448], ["O", "4a", 0, 0.4418, 0.7008], ["O", "8b", 0.2449, 0.0652, 0.4661]], "relaxed_in": "r²SCAN", "starting_structure": "a measured one from the Crystallography Open Database"}, "ground_state": {"method": "r²SCAN", "program": "our DFT code", "energy_above_hull_meV_per_atom": 0, "magnetic_order": "none"}, "notes_on_the_results": {"notes": ["Charges from +4 to −2 were calculated, in a supercell of 72 atoms whose images lie 10.3 Å apart. There, at one mean-value k-point, away from Γ, VASP relaxed 25 defect structures with PBEsol, and then, with r²SCAN, the best at each charge that the defect held. A relaxation stops, often at its first step in the second functional, once it is predicted to gain under 4 meV more in the first or 8 meV in the second, and that gain is counted. One that runs out of steps may have up to 50 meV left. The size correction (after Kumagai and Oba) uses a static permittivity of 5.7 to 6.3 by axis. Of three sites it is on the one that is lowest at a charge of −2, by 0.72 and 1.58 eV in PBEsol. Its other charges were started only there, and on another site its levels may differ.", "VASP then ran HSE06 on seven of the defect's structures and on the perfect cell, with the atoms held. Those are the states that were stable in r²SCAN or might become so, and the hybrid hasn't tested any other charge. The valence-band top is the perfect cell's highest level, moved by r²SCAN's step from its k-point to the true top, and the gap of 5.2 eV is HSE06's by our DFT code.", "The study in r²SCAN has these doubts. The closed shell at a charge of +2 came out unstable beside a stable open one, from whose structure it wasn't started. So a lower form or spin of it may have been missed, and its energy and levels aren't settled. The hybrid ran only on its structures, so a level beside a charge of +2 isn't settled here either.", "As the Fermi level rises through the gap, the defect's charge seems to go from +4 to +3, then +1, then 0, then −1, then −2. (+4/+3) lies 0.48 eV above the valence-band top and 4.70 eV below the conduction-band bottom. (+3/+1) isn't settled, and came out 1.13 eV above the valence-band top and 4.06 eV below the conduction-band bottom. It takes more than one electron at once (negative U), and there the charge +2 lies 0.24 eV higher. (+1/0) lies 1.84 eV above the valence-band top and 3.35 eV below the conduction-band bottom. (0/−1) lies 2.41 eV above the valence-band top and 2.78 eV below the conduction-band bottom. (−1/−2) lies 4.47 eV above the valence-band top and 0.71 eV below the conduction-band bottom.", "Counting from the valence-band top, the study from r²SCAN's energies, in the same gap, has (+4/+3) at 0.47 eV; (+3/+1) at 1.09 eV; (+1/0) at 1.92 eV; (0/−1) at 2.35 eV; (−1/−2) at 4.57 eV. Not all of that study's levels are settled.", "At a charge of −2, it has 3 Al at 1.88 to 1.93 Å, where O had 3 Al at 1.81 to 1.85 Å, and lies 0.5 Å off the site. At a charge of −1, with one unpaired electron and 72% of the atoms' spin on one C, it has 3 Al at 1.88 to 1.93 Å, where O had 3 Al at 1.81 to 1.85 Å. At a charge of 0, it has 4 Al at 1.83 to 2.10 Å and 1 C at 2.01 Å, where O had 3 Al at 1.81 to 1.85 Å, and lies 0.8 Å off the site. At a charge of +1, with one unpaired electron and 59% of the atoms' spin on one C, it has 1 C at 1.69 Å and 2 Al at 1.86 to 2.03 Å, where O had 3 Al at 1.81 to 1.85 Å, and lies 1.0 Å off the site. At a charge of +3, with one unpaired electron and 55% of the atoms' spin on one C, it has 1 C at 1.33 Å, where O had 3 Al at 1.81 to 1.85 Å, and lies 1.9 Å off the site, and one Al atom has moved 1.4 Å away from the defect's site.", "At a charge of +4, HSE06 leaves a force of 0.8 eV/Å, net of any in the perfect cell, on an atom, so that state might gain up to some tenths of an eV by relaxing.", "No charge more positive than +4 was calculated, though it may reach one, so a level may be missing. Only the nearest neighbours are listed, so longer bonds may be left out.", "In the study in r²SCAN, the last hole at a charge of +4 is bound hardly more deeply, if at all, than one that traps itself in the perfect crystal, which gains 0.84 eV with its self-interaction avoided. So it may belong or pass to the host, and that charge may not be stable. HSE06 often makes so wide a gap too narrow, by a few tenths of an eV or, in the widest, by over 2 eV, so levels may lie further from one edge or both than is given, and one just inside the true gap may be missed."]}, "run_times": {"this_property": ["Our DFT code, r²SCAN single point (18 atoms, 48 k-points): 21 s on 4 vCPUs (Intel Xeon).", "Our DFT code, HSE06 single point with band energies (18 atoms, 32 k-points, bands at 2 k-points): 55 s on 16 vCPUs (Intel Xeon).", "Our DFT code, r²SCAN single point with band energies (18 atoms, 108 k-points, bands at 4 k-points): 9 s on 4 vCPUs (AMD EPYC).", "Our DFT code, r²SCAN DFPT Γ-point phonons, permittivity and Born charges with their ground state (18 atoms, 48 k-points, further k-points of its own for the field's response): 18 s on 16 vCPUs (AMD EPYC).", "pydefect, finite-size charge corrections, 33 runs: 2 to 4 s each on 4 vCPUs, summing to 89 s.", "Its runs, timed or not, include those on the perfect crystal, and the semilocal search for the defect's structures."]}}